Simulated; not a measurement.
{"formula": "BaSrAg2O4", "space_group": "I4/mmm", "property": "orbital make-up of the electronic states", "method": {"name": "r²SCAN, with Löwdin's projections of the states", "program": "our DFT code", "known_error": "In our tests on 61 crystals, our DFT code and VASP agreed within 0.05 eV on a centre and 1 point on a share nine times in ten, but another choice of orbitals often changes a share by 10 to 60% of itself, and typically moves a centre by 0.1 eV, or by 0.3 for an early metal's d and 0.7 for a metal's p."}, "notes": ["Our DFT code projects the states on free atoms' orbitals, made orthogonal by Löwdin's method, and our own script averages over energy, so counts and shares are approximate.", "A shell's centre is the mean energy of the middle 80% of its filled states, over all its element's atoms, and its marks are the means around their 10% and 90% points. Its count includes its share of the bonds, so a formally empty shell has one too.", "What a shell has below the lowest energy that is counted, as in the 2s bands of N, O and F, is left out, so its count can be short.", "Energies are from the Fermi level, and states are counted down to −12 eV, or −17 for Ba 5p. A shell may have gaps between its marks, so its centre is a mean and needn't be a level. Weight in a distant band can pull a mark far out, and the centre too.", "Densities of states are of both spins, and are converged to about 5%, except beside narrow peaks and in dips. Those at the Fermi level are averaged over about 0.1 eV, so beside a steep edge they take in its tail.", "The rest of the states lies in shells that aren't named, such as most elements' outer s, or in no orbital, as between the atoms. Most metals' empty p shells aren't projected on, so their neighbours' counts and shares take in part of that weight.", "The empty d shells of Ba and Sr are projected on for the shares, and not for the counts.", "The d shells of Ba and Sr are wide enough to take in part of the neighbours' states, so their weight at the Fermi level can be too high.", "These states are calculated without spin–orbit coupling, which would split Ba 5p."], "caution": "The crystal's structure or ground state is in some doubt; see the notes after the results.", "values": {"filled_shells": {"Ag 4d": {"electrons_per_atom": 9.4, "centre_eV": -4.18, "lower_mark_eV": -5.6, "upper_mark_eV": -1.6}, "Ba 5p": {"electrons_per_atom": 5.9, "centre_eV": -11.03, "lower_mark_eV": -11.3, "upper_mark_eV": -9.5}, "O 2p": {"electrons_per_atom": 5.2, "centre_eV": -2.47, "lower_mark_eV": -5.4, "upper_mark_eV": -1.0}}, "states_at_the_fermi_level_per_eV_per_atom": 0.15, "mean_states_per_eV_per_atom_in_ranges_from_the_fermi_level": {"−1.5 to 0 eV": 0.72, "−0.3 to 0 eV": 0.17, "0 to 0.3 eV": 0.14, "0 to 1.5 eV": 0.11}, "shares_at_the_fermi_level_percent": {"O 2p": 50, "Ag 4d": 37, "Sr 4d": 1, "Ba 5d": 1, "the rest": 12}, "states_at_the_fermi_level_per_eV_per_atom_of_its_element": {"Ag 4d": 0.21, "Ba 5d": 0.006, "Sr 4d": 0.007, "O 2p": 0.15}}, "structure": {"cell": {"a": 5.997, "c": 7.05}, "sites": [["Ag", "4d", 0, 0.5, 0.25], ["Ba", "2a", 0, 0, 0], ["Sr", "2b", 0, 0, 0.5], ["O", "8f", 0.25, 0.25, 0.25]], "relaxed_in": "r²SCAN", "starting_structure": "a calculated one, made by putting other elements into a structure from the Materials Project or the Crystallography Open Database and relaxing it with the learned potential PET-OMat"}, "ground_state": {"method": "r²SCAN", "program": "our DFT code", "energy_above_hull_meV_per_atom": 17, "magnetic_order": "none"}, "notes_on_the_results": {"notes": ["Within 1.5 eV of the Fermi level the density of states, per eV and atom and averaged over about 0.1 eV, is highest (1.59) at the lower end of that range. Within 1.5 eV of the Fermi level it is lowest (0.092) at the upper end of that range.", "The remaining notes are on the crystal's structure and ground state.", "By the formula's charges, there are holes on its Ag or its anions, which r²SCAN may spread too far. So the real crystal may have moments or a gap, as most other salts with such holes do in our calculations."]}, "run_times": {"this_property": ["Our DFT code, r²SCAN single point with density of states, 2 runs (8 atoms, 9×9×9 k-mesh, 16×16×16 k-mesh for the density of states): 15 to 17 s each on 16 vCPUs (AMD EPYC).", "Of these, the runs added for the analysis of the shells (methods run: r²SCAN) used 4.5 vCPU-minutes.", "Of these, the runs added for the analysis of the Fermi level (methods run: r²SCAN) used 4.0 vCPU-minutes.", "A calculation may also rest on runs that weren't added for it."]}}